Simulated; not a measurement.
{"formula": "KGaZrCl6", "space_group": "P4_2nm", "property": "refractive index and optical absorption", "method": {"name": "r²SCAN+rVV10 by independent particles, moved to HSE06's gap, without excitons, local fields, phonons or spin–orbit coupling", "program": "dft", "known_error": "In our tests on 54 crystals with direct gaps over 1.2 eV, it missed the refractive index measured below the gap by 3% on average, while Abbe numbers were about a quarter too high, and absorption near the edge was often only half the measured."}, "notes": ["The onsets share the error of HSE06's gap. In our tests on 31 oxides and halides of Zn, Cd, Ga, In, Ge, Sn or Sb, HSE06's gap was nearly always narrower than the measured one, by 0.55 eV on average.", "Coordinates of k are in the reciprocal axes of the conventional cell.", "The remaining notes are on the crystal's structure and ground state.", "The gap of a halide in r²SCAN+rVV10 is typically 25 to 35% too narrow, by our tests."], "structure": {"cell": {"a": 6.687, "c": 12.519}, "sites": [["K", "2a", 0, 0, 0], ["Ga", "2a", 0, 0, 0.3337], ["Zr", "2a", 0, 0, 0.6614], ["Cl", "4c", 0.1782, 0.1782, 0.514], ["Cl", "4c", 0.1869, 0.1869, 0.7994], ["Cl", "4c", 0.2397, 0.2397, 0.1633]], "relaxed_in": "r²SCAN+rVV10", "starting_structure": "a calculated one from the Alexandria database"}, "values": {"refractive_index_at_long_wavelengths": 1.84, "electronic_permittivity": 3.38, "refractive_index_at_589_nm": 1.91, "refractive_index_at_589_nm_by_polarisation": {"across c": 1.89, "along c": 1.96}, "birefringence_at_long_wavelengths": 0.055, "birefringence_at_589_nm": 0.077, "abbe_number": 14, "onset_of_direct_absorption_at_1_per_μm_eV": 3.67, "onset_above_band_gap_eV": 0.03, "onset_of_direct_absorption_at_10_per_μm_eV": 3.68, "direct_absorption_at_589_nm_per_μm": 0, "efficiency_of_an_ideal_solar_cell_0.5_μm_thick_by_direct_absorption_percent": 0.6}, "ground_state": {"method": "r²SCAN+rVV10", "program": "dft", "energy_above_hull_meV_per_atom": 79, "magnetic_order": "none"}, "notes_on_the_results": {"notes": ["Every transition is moved up by 0.67 eV, which makes the least direct gap 3.67 eV, as in HSE06. The band gap in HSE06 is 3.65 eV, and without phonons nothing is absorbed between the two.", "The transition across r²SCAN+rVV10's least direct gap, at a point near k = (0.5, 0.07, 0.5), is weak: its Kane energy 2|p|²/m is 0.84 eV, as a mean over polarisations (0.54 across c and 1.4 along c). That is summed over the 2 transitions within about 0.03 eV of the lowest. The first transition at that point whose mean Kane energy is 1 eV or more lies 1.70 eV higher. But absorption is strong just above that gap, so the transition across the least direct gap doesn't describe the edge.", "Up to 11 eV, the mean ε₂, smoothed by 0.1 eV, has peaks of 3.6 at 3.9 eV, 7.8 at 5.5 eV, 2.8 at 7.1 eV and 3.8 at 8.2 eV."]}, "run_times": {"this_property": ["HSE06 single point with band energies (18 atoms, 18 k-points, bands at 7 k-points): 44 s on 16 vCPUs (Intel Xeon).", "r²SCAN+rVV10 single point with independent-particle optics (18 atoms, 36 k-points, 18-point k-mesh for the optics, 184 bands, k·p interpolation between the k-points): 2.5 min on 4 vCPUs (Intel Xeon).", "r²SCAN+rVV10 single point with independent-particle optics (18 atoms, 36 k-points, 1 k-point for the optics, 51 empty bands): 1.7 min on 4 vCPUs (Intel Xeon).", "Together these used 28 vCPU-minutes."]}}